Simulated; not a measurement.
{"formula": "PtSeO3", "space_group": "P2_1/m", "property": "band gap under pressure", "method": {"name": "r²SCAN+rVV10, from cells of slightly less and more volume with the shape and atoms relaxed, at 0 K", "program": "dft", "known_error": "In our tests of r²SCAN on nine mostly stiff crystals without moments, the gap's dE/d ln V was on average 1.0 eV from the measured one and its dE/dP 7 meV per GPa, though a soft crystal's error per GPa can be many times that."}, "notes": ["Its molecules, chains or layers are only weakly bound to one another, so the modulus, and any slope per GPa, is rough.", "The slopes leave out spin–orbit coupling, which can change them.", "The remaining notes are on the crystal's structure and ground state.", "In our tests on compounds of Rh, Ir, Pd, Pt or Au with oxygen or a halogen, the gap in r²SCAN+rVV10 was typically 30 to 50% narrower than HSE06's, which may itself be too wide."], "caution": "Some of these results are doubtful; see the notes after them.", "structure": {"cell": {"a": 4.091, "b": 6.773, "c": 5.256, "beta": 88.07}, "sites": [["Pt", "2a", 0, 0, 0], ["Se", "2e", 0.4951, 0.25, 0.6421], ["O", "2e", 0.2632, 0.25, 0.9481], ["O", "4f", 0.2672, 0.551, 0.3053]], "relaxed_in": "r²SCAN+rVV10", "starting_structure": "a calculated one from the Alexandria database"}, "values": {"gap_slope_with_pressure_meV_per_GPa": -22.4, "gap_slope_with_log_volume_eV": 0.54, "least_direct_gap_slope_with_log_volume_eV": -0.37, "hydrostatic_bulk_modulus_GPa": 24.0}, "ground_state": {"method": "r²SCAN+rVV10", "program": "dft", "energy_above_hull_meV_per_atom": 79, "band_gap_eV": 2.0, "band_gap_with_spin_orbit_eV": 1.9, "magnetic_order": "none"}, "notes_on_the_results": {"notes": ["With 2% less and more volume (steps of 0.02 in ln V), and the shape and atoms relaxed, the pressure changes by +0.55 and −0.42 GPa, which is a bulk modulus of 24.0 GPa. Each 1% of volume changes a by −0.26%, b by −0.22% and c by 1.44%, and the angles too.", "The r²SCAN+rVV10 gap changes by −12 meV when squeezed and by +10 meV when stretched, so dE/d ln V is 0.54 eV and dE/dP is −22.4 meV per GPa.", "The least direct gap changes by +8 meV when squeezed and by −7 meV when stretched, so its dE/d ln V is −0.37 eV and its dE/dP is 15.4 meV per GPa.", "A slope of under 1 eV in the volume is within the method's error, so even its sign is unsure."]}, "run_times": {"this_property": ["r²SCAN+rVV10 relaxation in a fixed cell, 9 runs (10 atoms, 280 k-points): from 10 s (1 step) to 19 s (4 steps) on 16 vCPUs, summing to 2.2 min.", "r²SCAN+rVV10 single point with band energies, 3 runs (10 atoms, 72 k-points, bands at 78 k-points): 13 s each on 4 vCPUs (AMD EPYC), summing to 39 s.", "Together these used 38 vCPU-minutes."]}}